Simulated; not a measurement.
{"step": "AlF3* → AlF2* + F*", "face": "RhAl(110)", "about": "Part of a network of reactions for the thermal atomic layer deposition of RhAl on itself. The slab was cut from the crystal at rev-vdW-DF2's lattice (a = 2.990 Å), and is 6.4 Å thick, with its lowest 50% of atoms held and Al and Rh outermost. In rev-vdW-DF2 it had the lowest surface energy of 8 endings of 5 low-index faces that aren't polar, each in its smallest cell, at chemical potentials midway between those of the film's equilibria with its two neighbouring solids. In rev-vdW-DF2's tests of this slab with Cl, CO and an adatom, a finer k-mesh than the energies' moved an energy of adsorption by up to 0.04 eV (2.3%), a wider cell (where the site was the same) by 0.009 eV (0.5%), and more held layers by 0.06 eV (3.7%), where the percentages are of those energies' mean size.", "method": "Plane-wave PAW DFT in our DFT code. rev-vdW-DF2 made the structures and vibrations, from starts that learned potentials proposed, and r²SCAN+rVV10, optB88-vdW and RPBE are single points on those structures. optB88-vdW is close kin to rev-vdW-DF2, so their agreement shows little, and RPBE has no dispersion, so it binds large fragments too weakly. A star marks what is adsorbed. Each fragment is alone in its cell on a clean face, where a film that grows is crowded and rough. Energies are electronic, with no zero-point energy unless they say so. The slab is Al32Rh32, with its lowest 32 atoms held, in a cell of 1.01 nm² by 22.5 Å, with a dipole correction. Its k-mesh is 2×2 shifted for structures and 3×3 for energies, which are extrapolated from a Gaussian smearing of 0.2 eV. Each energy had a search for lower electronic states. rev-vdW-DF2's also tested for a magnet, and the other methods have spin only where it found one. Wavenumbers are with the slab held still, so by the reduced mass the stretch of a bond to one of its atoms is too low, by up to about half where that atom is much the lighter. Reactants and products are each at their lowest found, and apart, from runs that aren't among those timed here. Free molecules and solids were relaxed in rev-vdW-DF2 too, in cells and meshes of their own, and each method has one cutoff for them and the slab. Atoms count as bonded within 1.22 times the sum of their covalent radii plus 0.1 Å, and hollows of different stacking aren't told apart.", "search": "The learned potential PET-MAD began 18 scans and 40 guesses with the bonds half made, and refined the lowest, which it also tried at 24 other places. Another learned potential climbed from 32 copies of the lowest tops. DFT tried 2 of the lowest paths, and a lower one may exist. Moves between sites and conformers are taken to be faster than the step. One calculator jumped between all these structures, which is the likely cause of any warning on its trajectory's energy.", "known_errors": ["Against 15 barriers of small molecules on Ru, Rh, Ir and NiAl, derived from measurements (three are those of functionals that match molecular beams, one of them RPBE), the mean absolute error was 0.41 eV (46% of the mean size) in rev-vdW-DF2, 0.50 (55%) in r²SCAN+rVV10, 0.35 (39%) in optB88-vdW and 0.16 (18%) in RPBE. On average rev-vdW-DF2 put the 7 from the gas 0.56 eV (77%) too low, the 5 splittings on the surface 0.29 eV (31%) too low and the 3 recombinations 0.28 eV (22%) too high. In rev-vdW-DF2, 29 differences between them of over 0.2 eV (0.87 on average) were 58% off, and 86% had the right sign. So rev-vdW-DF2 missed our pass mark (0.2 eV and 25%, with differences under 50% off and 85% right in sign). RPBE met it. Trends between faces are barely tested. No measured case had a halogen, a precursor or a large ligand, or was on Mo or a silicide.", "In all 26 whole reactions that were checked against tabulated enthalpies (of metal halides, carbonyls and RuO₄), all four methods put the way from the gaseous precursor to the film too far uphill, by a mean 1.6 to 1.9 eV a molecule (47% to 57% of the mean size). Their spread doesn't show this error, and how it's shared among the steps is unknown.", "A random 162 steps were searched again on PET-MAD alone, about three times as hard and from another seed. In rev-vdW-DF2 its top was over 0.1 eV lower (about 14% of a typical barrier) in 24, and that much higher in 11. Only 10 of the lower ones were converged saddles that lead to the products, and those were at most 0.5 eV lower.", "As a test of the program alone, VASP made r²SCAN+rVV10 single points on the same structures for 1099 steps of smaller fragments without spin. Its barriers differed from our DFT code's by a mean 0.004 eV (0.6% of their mean size), and by at most 0.03."], "outcome": "The top is a saddle that was converged on DFT's forces, with a negative curvature along its mode. DFT relaxations from its two sides gave the structures before and after it. Those could stop at 0.05 eV/Å, so either may be a shelf and no true minimum.", "top_above_the_reactants_eV": {"rev-vdW-DF2": 0.66, "r²SCAN+rVV10": 0.72, "optB88-vdW": 0.67, "RPBE": 0.62, "range": "0.10 eV, 15% of their mean size (0.06 eV without RPBE)"}, "top_above_the_free_molecule_eV": {"rev-vdW-DF2": -1.36, "r²SCAN+rVV10": -1.57, "optB88-vdW": -1.43, "RPBE": -0.73, "range": "0.84 eV, 66% of their mean size (0.21 eV without RPBE)", "signs": "agree"}, "reaction_energy_eV": {"rev-vdW-DF2": 0.57, "r²SCAN+rVV10": 0.64, "optB88-vdW": 0.59, "RPBE": 0.5, "range": "0.14 eV, 24% of their mean size (0.07 eV without RPBE)", "signs": "agree"}, "rates": {"about": "By transition-state theory, at kT/h over the highest in free energy of the top and the two sides, with no tunnelling, diffusion or count of equivalent paths. Where two fragments meet, a constant is per site, and is to be multiplied by both coverages. The adsorbate's atoms vibrate harmonically on a rigid slab, with imaginary modes and those under 50 cm⁻¹ raised to that, which understates the entropy of what is loosely bound.", "°C": [200, 300, 400], "forward": {"rev-vdW-DF2_zero_point_change_to_the_top_eV": -0.03, "rev-vdW-DF2_prefactor_over_the_top_at_300_°C_per_s": "1.8e+13", "log10_rate_constant_per_s": {"rev-vdW-DF2": [6.5, 7.7, 8.6], "r²SCAN+rVV10": [5.8, 7.2, 8.1], "optB88-vdW": [6.3, 7.6, 8.5], "RPBE": [6.9, 8.0, 8.8], "range": [1.1, 0.8, 0.7], "range_without_RPBE": [0.7, 0.5, 0.5]}}, "backward": {"rev-vdW-DF2_zero_point_change_to_the_top_eV": 0.0, "rev-vdW-DF2_prefactor_over_the_top_at_300_°C_per_s": "1.4e+12", "log10_rate_constant_per_s": {"rev-vdW-DF2": [11.2, 11.4, 11.5], "r²SCAN+rVV10": [11.2, 11.4, 11.5], "optB88-vdW": [11.3, 11.4, 11.5], "RPBE": [10.8, 11.1, 11.2], "range": [0.5, 0.3, 0.3], "range_without_RPBE": [0.1, 0.0, 0.0]}}, "from_the_gas": {"about": "Of an ideal gas that is trapped at every collision, and then either leaves or takes this step, on 15 sites a nm².", "collisions_per_site_and_s_at_10_Pa": [8800.0, 8000.0, 7400.0], "log10_chance_per_collision": {"rev-vdW-DF2": [0.0, 0.0, 0.0], "r²SCAN+rVV10": [0.0, 0.0, 0.0], "optB88-vdW": [0.0, 0.0, 0.0], "RPBE": [0.0, 0.0, 0.0], "range": [0.0, 0.0, 0.0], "range_without_RPBE": [0.0, 0.0, 0.0]}}}, "in_rev-vdW-DF2": {"apart": {"AlF3*": "Al to 2 Al and 1 Rh; F to 1 Al (×2)", "AlF2*": "Al to 2 Al and 2 Rh; F to 1 Al", "F*": "F to 1 Al"}, "along_the_path": {"before": {"eV_against_the_top_on_the_structures_mesh": -0.65, "parting_Al1–F2_Å": 1.82, "bonded": "Al to 2 Al and 1 Rh; F to 1 Al (×2)"}, "top": {"eV_against_the_top_on_the_structures_mesh": 0.0, "parting_Al1–F2_Å": 3.06, "bonded": "Al to 1 Al and 2 Rh; F to 1 Al (×2)"}, "after": {"eV_against_the_top_on_the_structures_mesh": -0.08, "parting_Al1–F2_Å": 3.94, "bonded": "Al to 2 Al and 2 Rh; F to 1 Al (×2)"}}, "at_the_top": {"bonds_to_the_slab_Å": {"Al1–Rh(s)": [2.39, 2.98], "Al1–Al(s)": [2.76], "F2–Al(s)": [1.71], "F4–Al(s)": [1.94]}, "own_bonds_Å": {"Al1–F3": 1.65, "Al1–F4": 1.79}, "bader_charge_e": -0.56, "bader_charges_e": {"Al1": 2.14, "F2": -0.88, "F3": -0.87, "F4": -0.94}, "work_function_eV": {"clean": 5.05, "with_it": 5.86}, "d_band_centre_of_the_bonded_atoms_when_clean_eV": -1.61, "largest_move_of_a_slab_atom_Å": 0.3, "wavenumbers_cm-1": "75i 65 84 89 115 153 176 233 324 531 543 838", "structure_Å": "Al1 0.00 0.00 2.00; F2 0.26 -3.05 1.99; F3 -0.52 0.43 3.51; F4 1.72 -0.49 2.03; Al(s) 1.91 -0.61 0.11; Rh(s) -0.78 -0.55 -0.19; Rh(s) 0.93 1.83 -0.16; Al(s) 0.06 -2.98 0.29"}}, "notes": ["No barrier was sought between the gas and its adsorbed state."], "run_times": ["a search for a fragment's poses with the learned potential PET-MAD (68 atoms): 471 s on 16 vCPUs (Intel Xeon).", "a search for a step's saddles with the learned potential PET-MAD (68 atoms): 779 s on 16 vCPUs (Intel Xeon).", "rev-vdW-DF2 search for a saddle and its ends in our DFT code, with the learned potential PET-MAD choosing the steps (68 atoms): 249 s on 16 vCPUs (AMD EPYC).", "rev-vdW-DF2 relaxation of a slab in our DFT code (64 atoms): 21 s on 16 vCPUs (AMD EPYC).", "rev-vdW-DF2 single point on a slab in our DFT code, with a search for lower electronic states, 3 runs (64 to 68 atoms): 12 to 160 s each on 16 vCPUs (AMD EPYC).", "r²SCAN+rVV10 single point on a slab in our DFT code, with a search for lower electronic states, 2 runs (64 to 68 atoms): 55 to 268 s each on 16 vCPUs (AMD EPYC, Intel Xeon).", "optB88-vdW single point on a slab in our DFT code, with a search for lower electronic states, 2 runs (64 to 68 atoms): 19 to 85 s each on 16 vCPUs (AMD EPYC, Intel Xeon).", "RPBE single point on a slab in our DFT code, with a search for lower electronic states, 2 runs (64 to 68 atoms): 16 to 54 s each on 16 vCPUs (AMD EPYC, Intel Xeon).", "searches for saddles and their ends with a learned potential, and not DFT (68 atoms): 5 s on one shared H100.", "rev-vdW-DF2 force constants of an adsorbate by finite differences in our DFT code (68 atoms): 465 s on 16 vCPUs (Intel Xeon)."]}